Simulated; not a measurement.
{"formula": "Ti3O5F", "space_group": "P-1", "property": "infrared spectrum", "method": {"name": "r²SCAN+U (U = 1.4 eV on Ti), from the harmonic vibrations at Γ and the Born charges, with those charges from Berry phases, and with the electronic permittivity in HSE06", "program": "dft", "known_error": "In our tests of r²SCAN on 200 measured infrared and Raman lines of 41 crystals, half of the frequencies were within 1.6% and nine in ten within 7%, soft ones worst, but no intensity was compared with a measurement; none of those tests was on a magnet."}, "notes": ["In our tests HSE06's electronic permittivity was 5% below the measured one in MnO, and 7 to 25% below PBEsol+U's in four oxides.", "By symmetry, the optical modes are 24Ag, seen in Raman spectra alone; and 27Au, seen in infrared spectra alone.", "Only a few kinds of bond are examined in naming a mode's motion, so it may also stretch others.", "The lines are at their harmonic, transverse frequencies. Stability away from Γ wasn't calculated. Intensities are areas, averaged over directions and for a mole of the formula as it's written. A relative one has the largest as 100, and is null where symmetry forbids the line. Only the main shares of the kinetic energy are given.", "The remaining notes are on the crystal's structure and ground state.", "The crystal's structure is within 0.1 Å of space group C2/m.", "r²SCAN+U can choose the wrong magnetic order, or give one to a crystal that really has none.", "A U can give moments to a compound with one d electron that really has none, as it does the metal SrVO₃, and VO₂, whose ions really pair.", "With a U, an order of the d orbitals can distort a crystal far more than it really does."], "caution": "Some of these results are doubtful; see the notes after them.", "structure": {"cell": {"a": 5.543, "b": 5.564, "c": 7.338, "alpha": 71.07, "beta": 70.71, "gamma": 70.85}, "sites": [["Ti", "1a", 0, 0, 0], ["Ti", "1b", 0, 0, 0.5], ["Ti", "2i", 0.3256, 0.329, 0.1569], ["Ti", "2i", 0.3528, 0.3539, 0.6772], ["O", "2i", 0.0266, 0.6246, 0.677], ["O", "2i", 0.2437, 0.2372, 0.9602], ["O", "2i", 0.3029, 0.6944, 0.0007], ["O", "2i", 0.3641, 0.9751, 0.3276], ["O", "2i", 0.435, 0.4325, 0.3747], ["F", "2i", 0.1135, 0.1072, 0.6953]], "relaxed_in": "r²SCAN+U (U = 1.4 eV on Ti)", "starting_structure": "a calculated one from the Alexandria database"}, "values": {"infrared_active_lines": 27, "strongest_line_cm-1": 223, "its_intensity_km_per_mol": 2187, "total_intensity_km_per_mol": 15012, "highest_polar_longitudinal_frequency_cm-1": 846, "lines": [{"frequency_cm-1": 101, "symmetry": "Ag", "relative_intensity": null, "raman_active": true, "kinetic_energy": "Ti 97%"}, {"frequency_cm-1": 120, "symmetry": "Au", "relative_intensity": 3, "raman_active": false, "kinetic_energy": "Ti 78%"}, {"frequency_cm-1": 124, "symmetry": "Ag", "relative_intensity": null, "raman_active": true, "kinetic_energy": "O 72%, F 27%"}, {"frequency_cm-1": 133, "symmetry": "Ag", "relative_intensity": null, "raman_active": true, "kinetic_energy": "Ti 96%"}, {"frequency_cm-1": 146, "symmetry": "Au", "relative_intensity": 37, "raman_active": false, "kinetic_energy": "Ti 86%"}, {"frequency_cm-1": 169, "symmetry": "Au", "relative_intensity": 3, "raman_active": false, "kinetic_energy": "Ti 63%, O 34%"}, {"frequency_cm-1": 173, "symmetry": "Au", "relative_intensity": 23, "raman_active": false, "kinetic_energy": "Ti 69%, F 22%"}, {"frequency_cm-1": 190, "symmetry": "Ag", "relative_intensity": null, "raman_active": true, "kinetic_energy": "O 49%, Ti 41%"}, {"frequency_cm-1": 202, "symmetry": "Ag", "relative_intensity": null, "raman_active": true, "kinetic_energy": "O 56%, F 39%"}, {"frequency_cm-1": 209, "symmetry": "Au", "relative_intensity": 32, "raman_active": false, "kinetic_energy": "F 43%, Ti 39%, O 18%"}, {"frequency_cm-1": 223, "symmetry": "Au", "relative_intensity": 100, "raman_active": false, "kinetic_energy": "O 69%, Ti 31%"}, {"frequency_cm-1": 239, "symmetry": "Ag", "relative_intensity": null, "raman_active": true, "kinetic_energy": "O 76%, F 22%"}, {"frequency_cm-1": 241, "symmetry": "Au", "relative_intensity": 73, "raman_active": false, "kinetic_energy": "O 53%, Ti 32%"}, {"frequency_cm-1": 274, "symmetry": "Ag", "relative_intensity": null, "raman_active": true, "kinetic_energy": "O 87%"}, {"frequency_cm-1": 282, "symmetry": "Au", "relative_intensity": 17, "raman_active": false, "kinetic_energy": "O 75%"}, {"frequency_cm-1": 290, "symmetry": "Au", "relative_intensity": 17, "raman_active": false, "kinetic_energy": "O 42%, Ti 36%, F 22%"}, {"frequency_cm-1": 294, "symmetry": "Au", "relative_intensity": 21, "raman_active": false, "kinetic_energy": "O 71%, Ti 25%"}, {"frequency_cm-1": 297, "symmetry": "Ag", "relative_intensity": null, "raman_active": true, "kinetic_energy": "Ti 39%, F 32%, O 29%"}, {"frequency_cm-1": 303, "symmetry": "Au", "relative_intensity": 95, "raman_active": false, "kinetic_energy": "O 61%, Ti 37%", "motion": "stretches Ti–O"}, {"frequency_cm-1": 336, "symmetry": "Au", "relative_intensity": 15, "raman_active": false, "kinetic_energy": "Ti 49%, O 44%"}, {"frequency_cm-1": 337, "symmetry": "Ag", "relative_intensity": null, "raman_active": true, "kinetic_energy": "Ti 51%, O 31%, F 18%"}, {"frequency_cm-1": 346, "symmetry": "Au", "relative_intensity": 7, "raman_active": false, "kinetic_energy": "O 50%, Ti 35%, F 15%"}, {"frequency_cm-1": 355, "symmetry": "Ag", "relative_intensity": null, "raman_active": true, "kinetic_energy": "Ti 49%, O 29%, F 22%"}, {"frequency_cm-1": 355, "symmetry": "Au", "relative_intensity": 49, "raman_active": false, "kinetic_energy": "Ti 71%, O 28%"}, {"frequency_cm-1": 363, "symmetry": "Ag", "relative_intensity": null, "raman_active": true, "kinetic_energy": "O 46%, Ti 44%"}, {"frequency_cm-1": 372, "symmetry": "Ag", "relative_intensity": null, "raman_active": true, "kinetic_energy": "O 86%", "motion": "stretches Ti–O"}, {"frequency_cm-1": 378, "symmetry": "Au", "relative_intensity": 8, "raman_active": false, "kinetic_energy": "Ti 63%, O 37%"}, {"frequency_cm-1": 393, "symmetry": "Ag", "relative_intensity": null, "raman_active": true, "kinetic_energy": "O 93%"}, {"frequency_cm-1": 397, "symmetry": "Au", "relative_intensity": 27, "raman_active": false, "kinetic_energy": "Ti 59%, O 41%", "motion": "stretches Ti–O"}, {"frequency_cm-1": 403, "symmetry": "Ag", "relative_intensity": null, "raman_active": true, "kinetic_energy": "Ti 53%, O 38%"}, {"frequency_cm-1": 404, "symmetry": "Au", "relative_intensity": 1, "raman_active": false, "kinetic_energy": "Ti 59%, F 26%"}, {"frequency_cm-1": 421, "symmetry": "Au", "relative_intensity": 0, "raman_active": false, "kinetic_energy": "O 79%, Ti 19%", "motion": "stretches Ti–O"}, {"frequency_cm-1": 421, "symmetry": "Ag", "relative_intensity": null, "raman_active": true, "kinetic_energy": "O 92%", "motion": "stretches Ti–O"}, {"frequency_cm-1": 428, "symmetry": "Au", "relative_intensity": 16, "raman_active": false, "kinetic_energy": "O 82%, Ti 17%", "motion": "stretches Ti–O"}, {"frequency_cm-1": 431, "symmetry": "Ag", "relative_intensity": null, "raman_active": true, "kinetic_energy": "O 95%", "motion": "stretches Ti–O"}, {"frequency_cm-1": 442, "symmetry": "Ag", "relative_intensity": null, "raman_active": true, "kinetic_energy": "F 76%, O 20%"}, {"frequency_cm-1": 453, "symmetry": "Au", "relative_intensity": 17, "raman_active": false, "kinetic_energy": "O 60%, Ti 35%", "motion": "stretches Ti–O"}, {"frequency_cm-1": 464, "symmetry": "Au", "relative_intensity": 41, "raman_active": false, "kinetic_energy": "O 65%, Ti 31%", "motion": "stretches Ti–O"}, {"frequency_cm-1": 475, "symmetry": "Au", "relative_intensity": 12, "raman_active": false, "kinetic_energy": "F 66%, Ti 19%, O 16%"}, {"frequency_cm-1": 480, "symmetry": "Ag", "relative_intensity": null, "raman_active": true, "kinetic_energy": "O 96%", "motion": "stretches Ti–O"}, {"frequency_cm-1": 491, "symmetry": "Ag", "relative_intensity": null, "raman_active": true, "kinetic_energy": "O 69%, Ti 26%", "motion": "stretches Ti–O"}, {"frequency_cm-1": 498, "symmetry": "Au", "relative_intensity": 7, "raman_active": false, "kinetic_energy": "O 89%", "motion": "stretches Ti–O"}, {"frequency_cm-1": 507, "symmetry": "Au", "relative_intensity": 15, "raman_active": false, "kinetic_energy": "O 83%, Ti 16%", "motion": "stretches Ti–O"}, {"frequency_cm-1": 521, "symmetry": "Ag", "relative_intensity": null, "raman_active": true, "kinetic_energy": "O 93%", "motion": "stretches Ti–O"}, {"frequency_cm-1": 602, "symmetry": "Ag", "relative_intensity": null, "raman_active": true, "kinetic_energy": "O 74%, Ti 19%", "motion": "stretches Ti–O"}, {"frequency_cm-1": 612, "symmetry": "Au", "relative_intensity": 28, "raman_active": false, "kinetic_energy": "O 77%, Ti 23%", "motion": "stretches Ti–O"}, {"frequency_cm-1": 658, "symmetry": "Ag", "relative_intensity": null, "raman_active": true, "kinetic_energy": "O 74%, Ti 26%", "motion": "stretches Ti–O"}, {"frequency_cm-1": 692, "symmetry": "Au", "relative_intensity": 15, "raman_active": false, "kinetic_energy": "O 91%", "motion": "stretches Ti–O"}, {"frequency_cm-1": 710, "symmetry": "Ag", "relative_intensity": null, "raman_active": true, "kinetic_energy": "O 92%", "motion": "stretches Ti–O"}, {"frequency_cm-1": 766, "symmetry": "Au", "relative_intensity": 5, "raman_active": false, "kinetic_energy": "O 93%", "motion": "stretches Ti–O"}, {"frequency_cm-1": 795, "symmetry": "Ag", "relative_intensity": null, "raman_active": true, "kinetic_energy": "O 98%", "motion": "stretches Ti–O"}]}, "ground_state": {"method": "r²SCAN+U", "program": "dft", "energy_above_hull_meV_per_atom": 20, "magnetic_order": "ferromagnetic", "kind_of_order_is_decided_in_this_method": false}, "notes_on_the_results": {"notes": ["The second strongest line, at 303 cm⁻¹, is 95% as strong as the strongest, so a small error could make them change places.", "The Born charges, as means over directions and each element's atoms, are 5.24 for Ti, −2.86 for O and −1.42 for F. A line's dipole needn't follow from the mean Born charges, since their principal values run from 2.47 to 6.95 for Ti, from −5.14 to −1.06 for O and from −1.91 to −0.81 for F.", "The remaining notes are on the crystal's structure and ground state.", "The crystal's relaxation began in space group C2/m with 18 atoms in the primitive cell, and didn't keep that symmetry.", "The crystal lies 20 meV per atom above another structure of this formula, one built by analogy with a form of V₃O₅F, in space group Pmn2_1.", "The magnetic order is undecided, since the lowest states are too close to rank with confidence.", "The gap depends on the order: in r²SCAN+U and on the same k-points, another state, with opposed spins and no net moment, has a gap that is 0.15 eV wider."]}, "run_times": {"this_property": ["r²SCAN+U finite-difference Γ-point phonons with their ground state (18 atoms, 120 k-points, spin-polarised): 16 min on 16 vCPUs (AMD EPYC).", "r²SCAN+U single point with Berry-phase polarisation, 55 runs (18 atoms, 245 k-points, spin-polarised): 33 to 92 s each on 16 vCPUs (AMD EPYC), summing to 55 min.", "HSE06 single point (18 atoms, 48 k-points, spin-polarised): 6.9 min on 16 vCPUs (AMD EPYC).", "HSE06 DFPT permittivity and Born charges with their ground state (18 atoms, 48 k-points, further k-points of its own for the field's response, spin-polarised): 7.4 min on 32 vCPUs (AMD EPYC).", "Together these used 25 vCPU-hours."]}}